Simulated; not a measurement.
{"formula": "Na3CrSiO4(CO3)", "space_group": "P2_1/m", "property": "magnetic ground state among collinear orders", "method": {"name": "r²SCAN+U (U = 1 eV on Cr)", "program": "dft", "known_error": "On oxides and halides with a U in our tests, it told rightly whether a magnet has a net moment or is an antiferromagnet in 158 of 184, missed measured ordered moments by 0.3 μB on average, and gave an order to 10 of 11 that really have none. Its competing phases and elements may have used any of our builds. Put on one zero, their energies agreed within 0.13 meV per atom in nine of ten, but about one magnetic run in fifty ended in another state."}, "notes": ["The moments are spins alone, and a site's is that within a sphere whose radius is about 0.4 of its atom's shortest bond.", "In our tests on oxides, the gap in r²SCAN with a U missed measured ones by 0.5 eV on average, and was about as often too wide as too narrow."], "caution": "Some of these results are doubtful; see the notes after them.", "structure": {"cell": {"a": 5.162, "b": 6.544, "c": 8.801, "beta": 91.79}, "sites": [["Na", "2e", 0.2227, 0.25, 0.0886], ["Na", "4f", 0.2614, 0.5156, 0.7213], ["Cr", "2e", 0.7853, 0.25, 0.6602], ["Si", "2e", 0.2827, 0.25, 0.4214], ["C", "2e", 0.7132, 0.25, 0.9391], ["O", "2e", 0.1244, 0.25, 0.5771], ["O", "2e", 0.5181, 0.25, 0.8428], ["O", "2e", 0.5937, 0.25, 0.466], ["O", "2e", 0.6843, 0.25, 0.0817], ["O", "2e", 0.9408, 0.25, 0.8813], ["O", "4f", 0.2161, 0.0525, 0.3133]], "relaxed_in": "r²SCAN+U (U = 1 eV on Cr)", "starting_structure": "a calculated one from the Materials Project"}, "values": {"magnetic_order": "antiferromagnetic", "kind_of_order_is_decided_in_this_method": true, "net_moment_μB_per_formula_unit": 0.0, "site_moments_μB": {"Cr": [2.39, -2.39]}, "list_of_orders": [{"order": "the ground state's order (spins opposed in half of the Cr–Cr pairs at 4.89 Å, all at 5.16 Å, half at 5.18 Å and half at 7.11 Å)", "energy_meV_per_magnetic_atom": -1.7}, {"order": "spins opposed in half of the Cr–Cr pairs at 4.89 Å, none at 5.16 Å, half at 5.18 Å and half at 7.11 Å", "energy_meV_per_magnetic_atom": -1.3}, {"order": "spins opposed in all of the Cr–Cr pairs at 4.89 Å, all at 5.16 Å, none at 5.18 Å and all at 7.11 Å", "energy_meV_per_magnetic_atom": -1.2}, {"order": "spins opposed in all of the Cr–Cr pairs at 4.89 Å, all at 5.16 Å, none at 5.18 Å and none at 7.11 Å", "energy_meV_per_magnetic_atom": -1.2}, {"order": "parallel spins", "energy_meV_per_magnetic_atom": 0}]}, "ground_state": {"method": "r²SCAN+U", "program": "dft", "energy_above_hull_meV_per_atom": 16}, "notes_on_the_results": {"notes": ["By their coarse meshes of k-points, the list's energies can be several meV off.", "Spins are opposed in half of the Cr–Cr pairs at 4.89 Å and in all at 5.16 Å. The spins form alternating (110) layers, 4.1 Å apart.", "This is the lowest state found from 11 collinear starts. The list's distances and energies, per Cr, are from rougher runs with fewer k-points, on the structure relaxed from parallel spins. With the full k-points, and relaxed only where that promised a gain, this state lies 1.7 meV per Cr below parallel spins. Relaxing this order promised next to no gain, so its structure is the one to which the parallel start relaxed. The list leaves out further states, from −0.8 up."]}}